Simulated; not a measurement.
{"formula": "Sc3Zr3RuTe2", "space_group": "P-62m", "property": "Mössbauer parameters", "of": {"nucleus": "99Ru"}, "method": {"name": "r²SCAN", "program": "dft", "known_error": "In our tests its isomer shifts missed 11 measured ones by 0.06 mm/s on average, of a range of 1.9."}, "notes": ["The parameters are for atoms at rest. Velocities are for the γ ray of 89.4 keV. The coupling is eQVzz, for the excited level's tabulated quadrupole moment Q of +231 mb (Stone, IAEA, INDC(NDS)-0833, 2021).", "The isomer shift is against Ru metal, from the density at the nucleus by a straight line that is fitted to the measured shifts of 11 sites. Four of those are complex ions, which we calculated in salts of our own choice. We haven't compared this nucleus's calculated couplings with measured ones.", "Spin–orbit coupling is left out, which can move the gradients at and beside Te. In our tests it moved some heavy elements' by next to nothing, and Bi's in Bi₂Se₃ by over half."], "values": {"sites": {"Ru": {"isomer_shift_mm_per_s": 0.32, "quadrupole_coupling_mm_per_s": 1.33, "Vzz_1e21_V_per_m2": 17.2, "asymmetry": 0, "Vzz_axis": "along c"}}}, "structure": {"cell": {"a": 7.881, "c": 3.685}, "sites": [["Sc", "3f", 0.3978, 0, 0], ["Zr", "3g", 0.7553, 0, 0.5], ["Ru", "1a", 0, 0, 0], ["Te", "2d", "1/3", "2/3", 0.5]], "relaxed_in": "r²SCAN", "starting_structure": "a calculated one from the Open Quantum Materials Database"}, "ground_state": {"method": "r²SCAN", "program": "dft", "energy_above_hull_meV_per_atom": 38, "magnetic_order": "none"}, "notes_on_the_results": {"notes": ["By Löwdin's projections, Ru's d orbitals hold 7.40 electrons, and dxy + dx²−y² − (dxz + dyz)/2 − dz² is +0.10, with z along the axis of Vzz. These counts move charge from anions to cations, so they compare only between sites with like neighbours, and to about 0.03 electron. A positive imbalance makes Vzz more positive, but uneven p orbitals, which aren't counted, often outweigh it."]}, "run_times": {"this_property": ["r²SCAN single point with electric field gradients (9 atoms, 2,662 k-points): 26 s on 16 vCPUs (AMD EPYC).", "r²SCAN single point with electric field gradients (9 atoms, 1,088 k-points): 41 s on 4 vCPUs (AMD EPYC).", "r²SCAN single point (9 atoms, 686 k-points): 41 s on 4 vCPUs (AMD EPYC).", "Together these used 12 vCPU-minutes."]}}